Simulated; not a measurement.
{"formula": "ScPt", "space_group": "Pm-3m", "property": "an error bar on a formation energy", "method": {"name": "BEEF-vdW's ensemble, starting from the crystal as relaxed in r²SCAN", "program": "VASP 6.6.1", "settings": {"compare": "elements"}, "run_in": "BEEF-vdW", "as_run": ["Energies in BEEF-vdW, by VASP. Each spread is one standard deviation over its ensemble of functionals, with the structures and densities held.", "The crystal was relaxed again in BEEF-vdW, without spin, as its ground state had no moments, and its volume grew by 2.8%."], "by_quantity": ["formation energy: BEEF-vdW, with its ensemble's spread"], "in_general": "The crystal, its elements and competing phases are relaxed in BEEF-vdW, a trained functional with an ensemble of variants (Wellendorff et al., 2012). Of our 124 nonmagnetic compounds, 65% had a measured enthalpy within one spread. BEEF-vdW's formation enthalpies were 0.18 eV per atom too shallow for insulators, 0.12 for carbides, nitrides and borides, and about right for intermetallics. The spread misses errors that all variants share, as in NiO. VASP gives the energies, their parts, forces and stresses, and ASE makes the ensemble's members from the parts. Our own scripts step the structures to their minima, take differences between phases, and work out the members' spread and shares."}, "notes": ["Energies in BEEF-vdW, by VASP. Each spread is one standard deviation over its ensemble of functionals, with the structures and densities held.", "It wasn't set against any competing phase."], "structure": {"cell": {"a": 3.285}, "sites": [["Sc", "1a", 0, 0, 0], ["Pt", "1b", 0.5, 0.5, 0.5]], "relaxed_in": "r²SCAN", "starting_structure": "a measured one from the Crystallography Open Database"}, "values": {"formation_energy_in_BEEF-vdW_in_eV_per_atom": -1.21, "spread_of_the_formation_energy_over_BEEF-vdW's_ensemble_in_eV_per_atom": 0.135}, "notes_on_the_results": {"notes": ["The crystal was relaxed again in BEEF-vdW, without spin, as its ground state had no moments, and its volume grew by 2.8%.", "Formation energy: −1.210 eV per atom, with a spread of 0.135, from hcp Sc (space group P6_3/mmc, ferromagnetic in BEEF-vdW, unlike the real metal) and fcc Pt (space group Fm-3m, ferromagnetic in BEEF-vdW, unlike the real metal)."], "on_the_method": {"uncertainty_of_the_calculation": {"formation energy": "0.13 eV per atom"}}}, "run_times": {"this_calculation": ["VASP, BEEF-vdW single point (2 atoms, 128 k-points, light settings): 11 s on 16 vCPUs (AMD EPYC).", "The learned potential PET-OMat, finite-difference Hessian to precondition DFT's relaxation, 2 runs (2 atoms): 14 to 17 s each on 4 vCPUs (AMD EPYC).", "VASP, BEEF-vdW relaxation, 2 runs (2 atoms, 3 steps): 29 s (1,372 k-points) and 53 s (3,456 k-points) on 16 vCPUs.", "VASP, BEEF-vdW single point with its error ensemble, 3 runs: from 27 s (2 atoms, 3,456 k-points) to 95 s (2 atoms, 2,560 k-points, spin-polarised) on 16 vCPUs, summing to 2.5 min.", "Together these used 67 vCPU-minutes."]}}